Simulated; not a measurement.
{"formula": "MgAu3", "space_group": "Cmcm", "property": "Bader charges", "method": {"name": "r²SCAN, with Bader's analysis of the density", "program": "our DFT code", "known_error": "In our tests on over 100 crystals, our DFT code's and VASP's mean charges of an element differed by 0.01 e in the median, and by about 0.3 e at most, in perchlorates, where our DFT code's match a calculation with all the electrons."}, "notes": ["A Bader charge is not an oxidation state: in a salt it's usually smaller, and in an alloy it also counts how the atoms share the space.", "Our own script averages the atoms' charges, and gives any maximum of the density on a bond between two like atoms of a non-metal or metalloid to those atoms.", "Electrons between the atoms, as in an electride, count as an atom's unless the density has a maximum there.", "The values leave out spin–orbit coupling."], "structure": {"cell": {"a": 5.793, "b": 20.076, "c": 9.493}, "sites": [["Mg", "4c", 0, 0.0404, 0.25], ["Mg", "4c", 0, 0.7934, 0.25], ["Mg", "8f", 0, 0.3762, 0.0011], ["Au", "4c", 0, 0.2917, 0.25], ["Au", "4c", 0, 0.5442, 0.25], ["Au", "8d", 0.25, 0.25, 0], ["Au", "8e", 0.2482, 0, 0], ["Au", "8f", 0, 0.1259, 0.0016], ["Au", "8g", 0.2524, 0.1667, 0.25], ["Au", "8g", 0.25, 0.4163, 0.25]], "relaxed_in": "r²SCAN", "starting_structure": "a measured one from the Crystallography Open Database"}, "values": {"mean_charges_e": {"Mg": 1.65, "Au": -0.55}, "mean_basin_volumes_Å3": {"Mg": 5.6, "Au": 21.1}}, "ground_state": {"method": "r²SCAN", "program": "our DFT code", "energy_above_hull_meV_per_atom": 0, "magnetic_order": "none"}, "run_times": {"this_property": ["Our DFT code, r²SCAN single point with Bader charges (32 atoms, 162 k-points): 39 s on 16 vCPUs (AMD EPYC)."]}}